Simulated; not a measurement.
{"formula": "C11H8Br3HgN3O", "space_group": "C2/m", "property": "refractive index and optical absorption", "method": {"name": "r²SCAN+rVV10 by independent particles, moved to HSE06's gap, without excitons, local fields, phonons or spin–orbit coupling", "program": "dft", "known_error": "In our tests on three crystals of molecules or rare-gas atoms the refractive index was 6 to 9% too high, partly because their relaxed cells are denser than the measured ones."}, "notes": ["Local fields, which are strong in a molecule or a molecular ion, would lower the index most along its bonds, and can halve the birefringence, though they hardly changed a carbonate's. If p, d or f levels of Hg form a band edge, spin–orbit coupling mixes them, which can brighten a weak or forbidden transition, though not one that parity forbids, and can shrink the spread between polarisations.", "The onsets rest on HSE06's gap, which is too narrow in such crystals, and leave out excitons, which lower a real edge and so take back much of that error, or reverse it. In our two tests, that gap lay 0.3 and 0.4 eV above the measured edge of absorption.", "The remaining notes are on the crystal's structure and ground state.", "In a crystal of molecules, the gap in r²SCAN+rVV10 was typically 35 to 45% narrower than by G₀W₀ in our tests."], "values": {"refractive_index_at_long_wavelengths": 1.92, "electronic_permittivity": 3.67, "refractive_index_at_589_nm": 2.0, "refractive_index_at_589_nm_by_polarisation": {"along b": 1.69, "at 7° from a": 2.1, "nearly perpendicular to the ab plane": 2.17}, "birefringence_at_long_wavelengths": 0.412, "birefringence_at_589_nm": 0.487, "abbe_number": 13, "onset_of_direct_absorption_at_1_per_μm_eV": 3.1, "onset_above_band_gap_eV": 0.29, "onset_of_direct_absorption_at_10_per_μm_eV": 3.19, "direct_absorption_at_589_nm_per_μm": 0, "efficiency_of_an_ideal_solar_cell_0.5_μm_thick_by_direct_absorption_percent": 3.6}, "structure": {"cell": {"a": 13.256, "b": 6.418, "c": 17.012, "beta": 103.19}, "sites": [["Hg", "4i", 0.1529, 0, 0.4579], ["C", "4i", 0.135, 0, 0.8563], ["C", "4i", 0.1457, 0, 0.9394], ["C", "4i", 0.1985, 0, 0.1228], ["C", "4i", 0.197, 0, 0.2698], ["C", "4i", 0.2205, 0, 0.8216], ["C", "4i", 0.2454, 0, 0.9895], ["C", "4i", 0.2537, 0, 0.2104], ["C", "4i", 0.3185, 0, 0.8728], ["C", "4i", 0.3323, 0, 0.9558], ["C", "4i", 0.3487, 0, 0.3666], ["C", "4i", 0.4044, 0, 0.3065], ["O", "4i", 0.1039, 0, 0.1024], ["N", "4i", 0.2458, 0, 0.3478], ["N", "4i", 0.2656, 0, 0.0734], ["N", "4i", 0.3572, 0, 0.2292], ["H", "4i", 0.0576, 0, 0.8179], ["H", "4i", 0.0781, 0, 0.9647], ["H", "4i", 0.1131, 0, 0.2546], ["H", "4i", 0.2114, 0, 0.7567], ["H", "4i", 0.3413, 0, 0.1031], ["H", "4i", 0.3871, 0, 0.4301], ["H", "4i", 0.4093, 0, 0.9949], ["H", "4i", 0.4884, 0, 0.3219], ["Br", "4i", 0.0284, 0, 0.6208], ["Br", "4i", 0.3098, 0, 0.5729], ["Br", "4i", 0.4381, 0, 0.8291]], "relaxed_in": "r²SCAN+rVV10", "starting_structure": "a measured one from the Crystallography Open Database"}, "ground_state": {"method": "r²SCAN+rVV10", "program": "dft", "energy_above_hull_meV_per_atom": 271, "magnetic_order": "none"}, "notes_on_the_results": {"notes": ["Every transition is moved up by 0.67 eV, which makes the least direct gap 2.83 eV, as in HSE06. That is also its band gap, to within 0.02 eV.", "The transition across r²SCAN+rVV10's least direct gap, at Γ, is forbidden or nearly so: its Kane energy 2|p|²/m is under 0.01 eV. The first transition at that point whose mean Kane energy is 1 eV or more lies 1.39 eV higher.", "Some polarisation reaches 1 per μm at 3.06 eV, and at 3.58 eV all of them do, a spread of 0.52 eV. The first polarisation lies along b and the last at 33° from a, 90° apart. In between, the strongest absorption falls back to 1.8 per μm, at 3.36 eV.", "Up to 10 eV, the mean ε₂, smoothed by 0.1 eV, has 7 peaks, of which the lowest in energy and the most prominent are 1.2 at 3.2 eV, 2.3 at 3.9 eV, 3.9 at 5.1 eV and 3.7 at 6.3 eV.", "Sunlight (AM1.5G) offers 3.0 mA/cm² above the band gap of 2.81 eV, of which a film 500 nm thick on a mirror, with no reflection at its front, absorbs 1.6. With only the radiative loss of a perfect absorber with that gap, a film's efficiency would be 3.6%."]}, "run_times": {"this_property": ["HSE06 single point with band energies (54 atoms, 15 k-points, bands at 7 k-points): 1.9 min on 32 vCPUs (Intel Xeon).", "r²SCAN+rVV10 single point with independent-particle optics (54 atoms, 30 k-points, 268 bands, k·p interpolation between the k-points): 2.1 min on 16 vCPUs (Intel Xeon).", "r²SCAN+rVV10 single point with independent-particle optics (54 atoms, 30 k-points, 1 k-point for the optics, 75 empty bands): 92 s on 16 vCPUs (Intel Xeon).", "Together these used 2.0 vCPU-hours."]}}